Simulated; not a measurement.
{"formula": "ZnC4N4H2S6", "space_group": "Pbcn", "property": "electric field gradients and quadrupole couplings", "method": {"name": "r²SCAN+rVV10", "program": "dft", "known_error": "In our tests on 74 crystals, 83 quadrupole couplings of various elements lay typically 10% from the measured ones, and within 25% four times in five, though small ones can be far off."}, "notes": ["The gradients are for atoms at rest. Vzz is the tensor's principal value of largest size. A coupling is the size of eQVzz/h, for the isotope's tabulated quadrupole moment Q (Stone, IAEA, INDC(NDS)-0833, 2021). A site's number counts its element's sites in the structure's order.", "Our tests had no ²H, and no ¹⁴N in a molecule. Where water or a CH₃, NH₃ or NH₄ group turns, a measured coupling is an average, and can be far smaller.", "The remaining notes are on the crystal's structure and ground state.", "The gap in r²SCAN+rVV10 is typically 20 to 30% too narrow, by our tests."], "caution": "Some of these results are doubtful; see the notes after them.", "structure": {"cell": {"a": 12.688, "b": 11.572, "c": 7.499}, "sites": [["Zn", "4c", 0, 0.1522, 0.25], ["C", "8d", 0.0938, 0.3045, 0.5716], ["C", "8d", 0.2428, 0.1187, 0.2006], ["N", "8d", 0.168, 0.2293, 0.6189], ["N", "8d", 0.2413, 0.2316, 0.1919], ["H", "8d", 0.1566, 0.1417, 0.6176], ["S", "8d", 0.0287, 0.2757, 0.0073], ["S", "8d", 0.145, 0.0326, 0.287], ["S", "8d", 0.1408, 0.4416, 0.6158]], "relaxed_in": "r²SCAN+rVV10", "starting_structure": "a measured one from the Crystallography Open Database"}, "values": {"sites": {"Zn": {"Vzz_1e21_V_per_m2": 0.46, "asymmetry": 0.72, "isotope": "67Zn", "quadrupole_coupling_size_MHz": 1.36, "highest_NQR_line_MHz": 0.377}, "C1": {"Vzz_1e21_V_per_m2": -1.5, "asymmetry": 0.77}, "C2": {"Vzz_1e21_V_per_m2": -1.63, "asymmetry": 0.03}, "N1": {"Vzz_1e21_V_per_m2": -6.14, "asymmetry": 0.93, "Vzz_axis": "at 89° to the line to its nearest atom, an H", "isotope": "14N", "quadrupole_coupling_size_MHz": 3.04, "highest_NQR_line_MHz": 2.99}, "N2": {"Vzz_1e21_V_per_m2": -8.13, "asymmetry": 1.0, "isotope": "14N", "quadrupole_coupling_size_MHz": 4.02, "highest_NQR_line_MHz": 4.01}, "H": {"Vzz_1e21_V_per_m2": 3.02, "asymmetry": 0.19, "isotope": "2H", "quadrupole_coupling_size_MHz": 0.209, "highest_NQR_line_MHz": 0.166}, "S1": {"Vzz_1e21_V_per_m2": 21.8, "asymmetry": 0.62, "isotope": "33S", "quadrupole_coupling_size_MHz": 36.6, "highest_NQR_line_MHz": 19.5}, "S2": {"Vzz_1e21_V_per_m2": 20.9, "asymmetry": 0.3, "isotope": "33S", "quadrupole_coupling_size_MHz": 35.1, "highest_NQR_line_MHz": 17.8}, "S3": {"Vzz_1e21_V_per_m2": 17.2, "asymmetry": 0.65, "isotope": "33S", "quadrupole_coupling_size_MHz": 28.8, "highest_NQR_line_MHz": 15.4}}}, "ground_state": {"method": "r²SCAN+rVV10", "program": "dft", "energy_above_hull_meV_per_atom": 253, "magnetic_order": "none"}, "notes_on_the_results": {"notes": ["By Löwdin's projections, N1's p orbital along the axis of Vzz holds 1.46 electrons, and the two across it 1.19 each on average; N2's p orbital along the axis of Vzz holds 1.53 electrons, and the two across it 1.12 each on average. These counts move charge from anions to cations, so they compare only between sites with like neighbours, and to about 0.03 electron. In our tests such counts followed large changes of a gradient, but not always those of about 10%.", "Where the asymmetry is near 1, Vzz's sign and axis say little."]}, "run_times": {"this_property": ["r²SCAN+rVV10 single point with electric field gradients (68 atoms, 54 k-points): 41 s on 16 vCPUs (Intel Xeon).", "r²SCAN+rVV10 single point (68 atoms, 54 k-points): 99 s on 16 vCPUs (Intel Xeon).", "Together these used 37 vCPU-minutes."]}}